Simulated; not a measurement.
{"kind": "a ferroelectric domain wall in a random alloy", "material": "Al₀.₈₃₃Mg₀.₀₈₃Hf₀.₀₈₃N", "phase": "wurtzite (P6₃mc), whose non-polar parent has flat hexagonal layers. That phase is assumed, and needn't be the stable one, nor switch in practice", "condition": "on its own relaxed lattice", "wall": "180° wall on (10-10), the zigzag inversion boundary IDB*", "method": "Plane-wave PAW DFT at 0 K, with no applied field and no zero-point energy, in our DFT code, whose builds are named with the runs below. The main method is r²SCAN+rVV10, on whose forces the structures were relaxed. The periodic cell has 216 sites and two walls, and is 25 Å long. It holds one random arrangement (number 1), with the guests spread evenly over the planes, and its lattice is the single domain's, relaxed in the host's shape. The wall's energy is the mean of four walls, from two cells in which the domains have changed places, so that the alloy's local preference for either domain cancels. One wall was then put at four places, 2.7 Å apart, which climbing elastic bands join, with the wall held flat, so that all the rows of atoms in one plane reverse together. A wall that moves row by row meets lower barriers. The learned potential PET-MAD proposed starts and steps. It relaxed 6 shaken copies of each single domain, 11 of each place of the wall and several starting paths for each band, and DFT tried the lowest. A copy of a single domain in which a row had reversed wasn't counted, though in a rich alloy one can be lower. The values in r²SCAN, PBEsol, LDA and HSE06 are single points on the main method's structures, stretched as each one's lattice of the pure host is, which tend to agree better than separate relaxations would. In a rich alloy the pure host's stretch leaves the other methods under stress. VASP 6.6.1 repeated the main method's points, with its own PAW potentials at 600 eV, and a roughly converged run put another spin state of one structure 3.7 eV higher. Our DFT code's energies are on a shifted 2×2×1 k-mesh, at a cutoff of 540 eV (510 in HSE06). Its search for lower electronic states was on for each of those points, which were closed shells, without spin.", "numerical_checks": "One arrangement in a small cell is only a sample. Along one series of AlScN the wall's energy strayed from a smooth trend by up to about 20%. Barriers hold only for the cell that is named, since in AlN eight lone defects' effects on one changed by 100% of their mean size, on average, in a cell of twice the area.", "series": ["The 180° wall on (10-10), the zigzag inversion boundary IDB*, in AlN alloyed with Mg and Hf in the ratio 1:1, in arrangement 1, changing the share of its Al that is replaced", "The 180° wall on (10-10), the zigzag inversion boundary IDB*, in AlN with about 17% of its Al replaced, in arrangement 1, changing the guests"], "lab_check": "No measured barrier or binding energy was found, nor any directly measured wall energy, so those are unchecked. The main method met five of six marks on walls' structure and gap, which were set beforehand. At GaN's (10-10) wall one domain's Ga layers lie 7.5 pm along c from the other's N layers, against a measured 8 ± 1 (7% less), and the wall expands by 4.7 pm, against 0 ± 4, which is the miss (1.7% of the planes' spacing; Labat et al., doi:10.1021/acsnano.5b03857). That plane is lower than (11-20), as is seen. The gap there is unchanged within 0.4%, where luminescence suggests a fall of 0.55% (arXiv:1607.04036). That met its mark only barely, so small changes of a gap shouldn't be trusted. In GaN with 31% Sc, the steps between facing columns are 2% larger for the metals, and 15% smaller for N, than those imaged in a film that its authors modelled at that share (arXiv:2312.08645).", "doubts": ["Some of these results are doubtful; see the notes after them."], "wall_energy_mJ_per_m2": {"r²SCAN+rVV10": 214, "r²SCAN": 205, "PBEsol": 207, "LDA": 218, "HSE06": 203, "r²SCAN+rVV10 in VASP": 212}, "mean_barrier_of_the_three_steps_in_both_directions_mJ_per_m2": {"r²SCAN+rVV10": 359, "r²SCAN": 357, "PBEsol": 328, "LDA": 344, "HSE06": 351, "r²SCAN+rVV10 in VASP": 363}, "agreement": "The methods agree on the sign of the wall's energy, and span 7% of the largest value. The methods agree on the sign of the mean barrier to one step of the wall, and span 9% of the largest value.", "frame": "The wall lies in the xy plane, with the domain A above it and B below, and a step moves it upwards, so that B grows. From the non-polar parent, A's cations are shifted against its anions towards +x, and B's towards −x, and at a 90° wall both towards +z as well. A row is a line of atoms along x.", "steps": [{"band": 1, "cations_in_the_rows_that_reverse": {"Al": 10, "Mg": 1, "Hf": 1}, "barrier_upwards_and_downwards_eV": {"r²SCAN+rVV10": [2.33, 2.163], "r²SCAN": [2.329, 2.169], "PBEsol": [2.117, 1.981], "LDA": [2.2, 2.045], "HSE06": [2.288, 2.13], "r²SCAN+rVV10 in VASP": [2.356, 2.19]}}, {"band": 2, "cations_in_the_rows_that_reverse": {"Al": 10, "Mg": 1, "Hf": 1}, "barrier_upwards_and_downwards_eV": {"r²SCAN+rVV10": [1.994, 2.171], "r²SCAN": [1.987, 2.16], "PBEsol": [1.835, 1.999], "LDA": [1.888, 2.06], "HSE06": [1.944, 2.118], "r²SCAN+rVV10 in VASP": [2.013, 2.191]}}, {"band": 3, "cations_in_the_rows_that_reverse": {"Al": 10, "Mg": 1, "Hf": 1}, "barrier_upwards_and_downwards_eV": {"r²SCAN+rVV10": [2.095, 2.046], "r²SCAN": [2.081, 2.031], "PBEsol": [1.938, 1.886], "LDA": [2.0, 1.951], "HSE06": [2.033, 1.98], "r²SCAN+rVV10 in VASP": [2.11, 2.058]}}], "in_r²SCAN+rVV10": {"lattice_Å": {"a": 3.17, "c": 5.002}, "shift_between_the_domains_as_a_share_of_the_pure_host's": 0.969, "wall's_area_in_the_cell_Å2": 95.1, "pure_host's_wall_energy_mJ_per_m2": 257, "bonds_and_charges": {"about": "An ion's neighbours are the counter-ions within 1.27 times the mean of its three shortest bonds.", "in_a_single_domain": {"Al": {"ions_by_number_of_neighbours": {"4": 90}, "shortest_mean_longest_bond_Å": [1.802, 1.899, 1.996], "least_and_most_Bader_charge": [2.49, 2.5]}, "N": {"least_and_most_Bader_charge": [-2.5, -1.99]}, "Mg": {"ions_by_number_of_neighbours": {"4": 9}, "shortest_mean_longest_bond_Å": [1.976, 2.053, 2.184], "least_and_most_Bader_charge": [1.69, 1.7]}, "Hf": {"ions_by_number_of_neighbours": {"4": 9}, "shortest_mean_longest_bond_Å": [1.964, 2.033, 2.087], "least_and_most_Bader_charge": [2.31, 2.37]}}, "within_2.9_Å_of_the_walls": {"Al": {"ions_by_number_of_neighbours": {"4": 40}, "shortest_mean_longest_bond_Å": [1.828, 1.894, 2.074], "least_and_most_Bader_charge": [2.49, 2.51]}, "N": {"least_and_most_Bader_charge": [-2.51, -2.08]}, "Mg": {"ions_by_number_of_neighbours": {"4": 4}, "shortest_mean_longest_bond_Å": [2.003, 2.062, 2.344], "least_and_most_Bader_charge": [1.69, 1.7]}, "Hf": {"ions_by_number_of_neighbours": {"4": 3, "5": 1}, "shortest_mean_longest_bond_Å": [1.977, 2.064, 2.505], "least_and_most_Bader_charge": [2.32, 2.39]}}}}, "gap_on_the_k-mesh,_which_misses_Γ,_in_a_single_domain_and_with_the_walls_eV": {"r²SCAN+rVV10": [3.38, 3.51], "HSE06": [4.2, 4.35]}, "structure_in_r²SCAN+rVV10": {"about": "The atoms within 2.9 Å of the plane where the domains were joined, in Å.", "cell": [[10.004, 0.0, 0.0], [0.0, 9.511, 0.0], [0.035, 1.578, 24.764]], "atoms": ["Al -0.342 6.258 -1.829", "N 2.757 6.340 -1.714", "Al -0.290 0.056 -1.863", "N 2.549 -0.033 -1.831", "Al -0.345 3.180 -1.821", "N 2.731 3.191 -1.858", "Al 4.669 6.307 -1.797", "N 7.761 6.173 -1.911", "Mg 4.620 0.028 -1.838", "N 7.791 0.138 -1.895", "Al 4.626 3.150 -1.848", "N 7.761 3.186 -1.856", "Al 2.112 7.935 -0.929", "N 0.038 7.902 -0.926", "Al 2.140 1.597 -0.979", "N 0.194 1.611 -0.958", "Al 2.210 4.716 -0.897", "N 0.272 4.742 -0.918", "Hf 7.326 7.934 -0.954", "N 5.297 7.810 -0.877", "Al 7.140 1.654 -0.969", "N 5.263 1.708 -0.891", "Al 7.073 4.665 -1.016", "N 5.173 4.727 -0.950", "Al 0.367 7.931 0.988", "N 2.226 7.822 0.892", "Al 0.363 1.614 0.944", "N 2.230 1.696 0.861", "Al 0.420 4.708 0.980", "N 2.326 4.739 0.991", "Al 5.263 7.946 0.998", "N 7.275 8.011 1.095", "Al 5.337 1.592 0.956", "N 7.307 1.579 0.924", "Al 5.230 4.683 0.936", "N 7.193 4.597 0.857", "Mg 2.807 9.537 1.828", "N -0.215 9.518 1.869", "Al 2.843 3.121 1.853", "N -0.262 3.182 1.840", "Al 2.848 6.350 1.832", "N -0.175 6.309 1.871", "Al 7.889 9.619 1.861", "N 4.856 9.526 1.836", "Al 7.862 3.104 1.810", "N 4.754 3.143 1.874", "Hf 7.799 6.225 1.855", "N 4.812 6.315 1.847"]}, "notes_on_the_results": {"doubts": ["Band 3 didn't fully converge, and the largest force at its top is 0.03 eV/Å."]}, "run_times": ["r²SCAN+rVV10 relaxation of the unit cell in our DFT code, with starts or steps proposed by the learned potential PET-MAD, and its Berry phases (4 atoms): 26 s on 8 vCPUs (AMD EPYC).", "r²SCAN+rVV10 relaxations and elastic bands of a clean wall in our DFT code, with starts or steps proposed by the learned potential PET-MAD (36 atoms): 259 s on 8 vCPUs (AMD EPYC).", "r²SCAN+rVV10 single points in our DFT code, with a search for lower electronic states (36 atoms): 39 s on 8 vCPUs (AMD EPYC).", "r²SCAN+rVV10 relaxations of the alloy's two single domains, in our DFT code, with starts or steps proposed by the learned potential PET-MAD (216 atoms): 290 s on 16 vCPUs (AMD EPYC).", "r²SCAN+rVV10 relaxations of the alloy with the wall at one place, in our DFT code, with starts or steps proposed by the learned potential PET-MAD, 5 runs (216 atoms): 181 to 270 s each on 16 vCPUs (AMD EPYC).", "r²SCAN+rVV10 elastic bands of one step of the wall, in our DFT code, with starts or steps proposed by the learned potential PET-MAD, 3 runs (216 atoms): 1,639 to 2,788 s each on 16 vCPUs (AMD EPYC).", "r²SCAN+rVV10 single points in our DFT code, with a search for lower electronic states (216 atoms): 1,485 s on 16 vCPUs (AMD EPYC).", "r²SCAN relaxation of the unit cell in our DFT code, with starts or steps proposed by the learned potential PET-MAD, and its Berry phases (4 atoms): 22 s on 8 vCPUs (AMD EPYC).", "r²SCAN single points in our DFT code, with a search for lower electronic states (216 atoms): 1,553 s on 16 vCPUs (AMD EPYC).", "PBEsol relaxation of the unit cell in our DFT code, with starts or steps proposed by the learned potential PET-MAD, and its Berry phases (4 atoms): 20 s on 8 vCPUs (AMD EPYC).", "PBEsol single points in our DFT code, with a search for lower electronic states (216 atoms): 381 s on 16 vCPUs (AMD EPYC).", "LDA relaxation of the unit cell in our DFT code, with starts or steps proposed by the learned potential PET-MAD, and its Berry phases (4 atoms): 17 s on 8 vCPUs (AMD EPYC).", "LDA single points in our DFT code, with a search for lower electronic states (216 atoms): 328 s on 16 vCPUs (AMD EPYC).", "HSE06 relaxation of the unit cell in our DFT code, with starts or steps proposed by the learned potential PET-MAD (4 atoms): 19 s on 8 vCPUs (AMD EPYC).", "HSE06 single points in our DFT code, with a search for lower electronic states (216 atoms): 159 s on one H200."]}